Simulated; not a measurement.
{"formula": "Ti2MoCo", "space_group": "Fm-3m", "property": "magnetic ground state among collinear orders", "method": {"name": "r²SCAN", "program": "dft", "known_error": "On metals of V to Ni other than oxides and halides in our tests, it told rightly whether a magnet has a net moment or is an antiferromagnet in 82 of 96, made strong magnets' net moments 14% too large on average, and gave moments to 13 of 22 that have no magnetic order. Its competing phases and elements may have used any of our builds. Put on one zero, their energies agreed within 0.13 meV per atom in nine of ten, but about one magnetic run in fifty ended in another state."}, "notes": ["The moments are spins alone, and a site's is that within a sphere whose radius is about 0.4 of its atom's shortest bond.", "Moments that are too large can reverse the polarisation's sign, as they do in iron.", "r²SCAN puts the magnetic metals Cr, Fe and Co too low in energy beside many of their compounds, so one that has been made can seem unstable, most of all where that element is among its competing phases.", "In our tests r²SCAN made most magnetic metals' net moments too large, a few by over half. A weak moment can be several times too large, and even a large one may not be real."], "caution": "Some of these results are doubtful; see the notes after them.", "structure": {"cell": {"a": 6.098}, "sites": [["Ti", "8c", 0.25, 0.25, 0.25], ["Mo", "4a", 0, 0, 0], ["Co", "4b", 0.5, 0.5, 0.5]], "relaxed_in": "r²SCAN", "starting_structure": "a calculated one from the Open Quantum Materials Database"}, "values": {"magnetic_order": "ferromagnetic", "kind_of_order_is_decided_in_this_method": false, "net_moment_μB_per_formula_unit": 0.17, "magnetisation_T": 0.035, "site_moments_μB": {"Ti": -0.1, "Mo": 0.09, "Co": 0.38}, "spin_polarisation_at_fermi_level_percent": -38, "list_of_orders": [{"order": "parallel spins (0.2 μB on Co)", "energy_meV_per_magnetic_atom": 0}, {"order": "no moments", "energy_meV_per_magnetic_atom": 0.2}, {"order": "spins opposed in half of the Co–Co pairs at 4.31 Å and all at 6.09 Å", "energy_meV_per_magnetic_atom": 9.7}, {"order": "spins opposed in half of the Co–Co pairs at 4.31 Å and 2/3 at 6.09 Å (0.2 μB on Co)", "energy_meV_per_magnetic_atom": 10.1}]}, "ground_state": {"method": "r²SCAN", "program": "dft", "energy_above_hull_meV_per_atom": 66}, "notes_on_the_results": {"notes": ["By their coarse meshes of k-points, the list's energies can be several meV off.", "The polarisation is averaged over about 0.1 eV, and is negative since it favours the minority spin.", "The magnetic order is undecided, since the lowest states are too close to rank with confidence. The values are for one of them. DFT often gives a metal weak moments that the real one lacks, so this one's may not be real.", "This is the lowest state found from five collinear starts. The list's distances and energies, per Co, are from rougher runs with fewer k-points, on the structure relaxed from parallel spins. With the two compared states relaxed and with the full k-points, the best other state lies 0.7 meV per Co higher."]}}